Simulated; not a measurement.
{"step": "[CH3][N]1[Si]2[N]([CH3])[C]12[CH3]* → cyclo[C(CH3)N(CH3)SiN(CH3)]*", "face": "NiSi(010)", "about": "Part of a network of reactions for the thermal atomic layer deposition of NiSi on itself. The slab was cut from the crystal at rev-vdW-DF2's lattice (a = 5.156, b = 3.364, c = 5.600 Å), and is 6.7 Å thick, with its lowest 40% of atoms held and Ni and Si outermost. In rev-vdW-DF2 its surface energy is 16% above that of the lowest face that was tried, (111), at chemical potentials midway between those of the film's equilibria with its two neighbouring solids. In rev-vdW-DF2's tests of this slab with Cl, CO and an adatom, a finer k-mesh than the energies' moved an energy of adsorption by up to 0.01 eV (0.9%), a wider cell (where the site was the same) by 0.05 eV (3.9%), and more held layers by 0.03 eV (2.3%), where the percentages are of those energies' mean size. Large adsorbates in the wide cell also shift the top atoms sideways, by up to 0.5 Å, which those tests don't cover. ", "method": "Plane-wave PAW DFT in our DFT code. rev-vdW-DF2 made the structures and vibrations, from starts that learned potentials proposed, and r²SCAN+rVV10, optB88-vdW and RPBE are single points on those structures. optB88-vdW is close kin to rev-vdW-DF2, so their agreement shows little, and RPBE has no dispersion, so it binds large fragments too weakly. A star marks what is adsorbed. Each fragment is alone in its cell on a clean face, where a film that grows is crowded and rough. Energies are electronic, with no zero-point energy unless they say so. The slab is Ni40Si40, with its lowest 32 atoms held, in a cell of 1.16 nm² by 25 Å, with a dipole correction. Its k-mesh is 2×2 shifted for structures and 3×3 shifted for energies, which are extrapolated from a Gaussian smearing of 0.2 eV. Each energy had a search for lower electronic states. rev-vdW-DF2's also tested for a magnet, and the other methods have spin only where it found one. Wavenumbers are with the slab held still, so by the reduced mass the stretch of a bond to one of its atoms is too low, by up to about half where that atom is much the lighter. Reactants and products are each at their lowest found, and apart, from runs that aren't among those timed here. Atoms count as bonded within 1.22 times the sum of their covalent radii plus 0.1 Å, and hollows of different stacking aren't told apart.", "search": "The learned potential PET-MAD began 36 scans and 80 guesses with the bonds half made, and refined the lowest. Another learned potential climbed from 32 copies of the lowest tops. DFT tried 2 of the lowest paths, and a lower one may exist. Moves between sites and conformers are taken to be faster than the step. One calculator jumped between all these structures, which is the likely cause of any warning on its trajectory's energy.", "known_errors": ["Against 15 barriers of small molecules on Ru, Rh, Ir and NiAl, derived from measurements (three are those of functionals that match molecular beams, one of them RPBE), the mean absolute error was 0.41 eV (46% of the mean size) in rev-vdW-DF2, 0.50 (55%) in r²SCAN+rVV10, 0.35 (39%) in optB88-vdW and 0.16 (18%) in RPBE. On average rev-vdW-DF2 put the 7 from the gas 0.56 eV (77%) too low, the 5 splittings on the surface 0.29 eV (31%) too low and the 3 recombinations 0.28 eV (22%) too high. In rev-vdW-DF2, 29 differences between them of over 0.2 eV (0.87 on average) were 58% off, and 86% had the right sign. So rev-vdW-DF2 missed our pass mark (0.2 eV and 25%, with differences under 50% off and 85% right in sign). RPBE met it. Trends between faces are barely tested. No measured case had a halogen, a precursor or a large ligand, or was on Mo or a silicide.", "A random 162 steps were searched again on PET-MAD alone, about three times as hard and from another seed. In rev-vdW-DF2 its top was over 0.1 eV lower (about 14% of a typical barrier) in 24, and that much higher in 11. Only 10 of the lower ones were converged saddles that lead to the products, and those were at most 0.5 eV lower.", "As a test of the program alone, VASP made r²SCAN+rVV10 single points on the same structures for 1099 steps of smaller fragments without spin. Its barriers differed from our DFT code's by a mean 0.004 eV (0.6% of their mean size), and by at most 0.03."], "outcome": "The top is a saddle that was converged on DFT's forces, with a negative curvature along its mode. DFT relaxations from its two sides gave the structures before and after it. Those could stop at 0.05 eV/Å, so either may be a shelf and no true minimum.", "top_above_the_reactants_eV": {"rev-vdW-DF2": 0.31, "r²SCAN+rVV10": 0.34, "optB88-vdW": 0.31, "RPBE": 0.35, "range": "0.04 eV, 12% of their mean size (0.03 eV without RPBE)"}, "reaction_energy_eV": {"rev-vdW-DF2": 0.0, "r²SCAN+rVV10": -0.05, "optB88-vdW": 0.08, "RPBE": 0.86, "range": "0.91 eV, 368% of their mean size (0.13 eV without RPBE)", "signs": "differ"}, "rates": {"about": "By transition-state theory, at kT/h over the highest in free energy of the top and the two sides, with no tunnelling, diffusion or count of equivalent paths. Where two fragments meet, a constant is per site, and is to be multiplied by both coverages. The adsorbate's atoms vibrate harmonically on a rigid slab, with imaginary modes and those under 50 cm⁻¹ raised to that, which understates the entropy of what is loosely bound.", "°C": [200, 300, 400], "forward": {"rev-vdW-DF2_zero_point_change_to_the_top_eV": -0.02, "rev-vdW-DF2_prefactor_over_the_top_at_300_°C_per_s": "1.1e+12", "log10_rate_constant_per_s": {"rev-vdW-DF2": [9.0, 9.6, 9.9], "r²SCAN+rVV10": [8.7, 9.3, 9.7], "optB88-vdW": [9.0, 9.3, 9.4], "RPBE": [0.9, 2.5, 3.6], "range": [8.1, 7.1, 6.3], "range_without_RPBE": [0.3, 0.3, 0.5]}}, "backward": {"rev-vdW-DF2_zero_point_change_to_the_top_eV": -0.02, "rev-vdW-DF2_prefactor_over_the_top_at_300_°C_per_s": "1.3e+15", "log10_rate_constant_per_s": {"rev-vdW-DF2": [12.1, 12.7, 13.1], "r²SCAN+rVV10": [11.2, 12.0, 12.5], "optB88-vdW": [12.8, 13.1, 13.1], "RPBE": [13.0, 13.1, 13.1], "range": [1.8, 1.1, 0.6], "range_without_RPBE": [1.6, 1.1, 0.6]}}}, "in_rev-vdW-DF2": {"apart": {"[CH3][N]1[Si]2[N]([CH3])[C]12[CH3]*": "Si to 1 Ni and 1 Si", "cyclo[C(CH3)N(CH3)SiN(CH3)]*": "C to 1 Si; N to 1 Ni; Si to 2 Ni and 1 Si; N to 1 Si"}, "along_the_path": {"before": {"eV_against_the_top_on_the_structures_mesh": -0.3, "parting_Si6–C12_Å": 2.34, "bonded": "Si to 1 Ni and 1 Si"}, "top": {"eV_against_the_top_on_the_structures_mesh": 0.0, "parting_Si6–C12_Å": 2.57, "bonded": "Si to 2 Ni and 2 Si"}, "after": {"eV_against_the_top_on_the_structures_mesh": -0.58, "parting_Si6–C12_Å": 2.77, "bonded": "Si to 2 Ni and 4 Si; N to 1 Si"}}, "at_the_top": {"bonds_to_the_slab_Å": {"Si6–Ni(s)": [2.23, 2.71], "Si6–Si(s)": [2.36, 2.65]}, "own_bonds_Å": {"C1–N5": 1.45, "N5–Si6": 1.78, "N7–C8": 1.44, "N5–C12": 1.37, "N7–C12": 1.3, "C12–C13": 1.5}, "bader_charge_e": 0.28, "bader_charges_e": {"C1": 0.35, "N5": -1.45, "Si6": 1.01, "N7": -1.18, "C8": 0.35, "C12": 1.04, "C13": 0.02}, "work_function_eV": {"clean": 5.01, "with_it": 3.69}, "d_band_centre_of_the_bonded_atoms_when_clean_eV": -1.77, "largest_move_of_a_slab_atom_Å": 0.21, "wavenumbers_cm-1": "84i 33 52 58 95 100 113 127 133 151 180 242 291 328 338 449 540 550 649 808 937 1008 1039 1080 1098 1105 1134 1210 1336 1360 1385 1414 1418 1420 1430 1437 1444 1452 1596 2874 2910 2924 2952 2956 2968 2987 3006 3063", "structure_Å": "C1 0.00 0.00 3.64; H2 -0.86 -0.58 4.02; H3 -0.38 0.74 2.92; H4 0.46 0.55 4.48; N5 0.97 -0.84 2.96; Si6 1.26 -0.90 1.21; N7 2.24 -2.65 2.69; C8 3.17 -3.70 3.06; H9 3.99 -3.72 2.32; H10 3.62 -3.56 4.05; H11 2.68 -4.69 3.02; C12 1.63 -1.89 3.55; C13 1.59 -2.04 5.04; H14 0.55 -2.07 5.39; H15 2.08 -1.19 5.53; H16 2.09 -2.96 5.36; Si(s) 3.31 -0.96 0.04; Si(s) 1.40 1.48 0.06; Ni(s) -0.72 0.52 0.02; Ni(s) -0.21 -1.96 -0.10"}}, "notes": ["Past the top further bonds part, to give SiN(C(CH3)(NCH3))(CH3)*, so the path doesn't end at the equation's products, and any backward rate follows only from detailed balance.", "In RPBE the top lies below the reactants or the products, so the barrier is only the rise to the higher of those."], "run_times": ["a search for a fragment's poses with the learned potential PET-MAD (96 atoms): 1,610 s on 16 vCPUs (AMD EPYC).", "a search for a step's saddles with the learned potential PET-MAD (96 atoms): 4,767 s on 16 vCPUs (AMD EPYC).", "rev-vdW-DF2 search for a saddle and its ends in our DFT code, with the learned potential PET-MAD choosing the steps, 2 runs (96 atoms): 1,004 to 2,427 s each on 16 vCPUs (AMD EPYC, Intel Xeon).", "rev-vdW-DF2 relaxation of a slab in our DFT code (80 atoms): 40 s on 16 vCPUs (Intel Xeon).", "rev-vdW-DF2 single point on a slab in our DFT code, with a search for lower electronic states, 3 runs (80 to 96 atoms): 38 to 764 s each on 16 vCPUs (Intel Xeon).", "r²SCAN+rVV10 single point on a slab in our DFT code, with a search for lower electronic states, 2 runs (80 to 96 atoms): 191 to 477 s each on 16 vCPUs (Intel Xeon).", "optB88-vdW single point on a slab in our DFT code, with a search for lower electronic states, 2 runs (80 to 96 atoms): 35 to 181 s each on 16 vCPUs (AMD EPYC, Intel Xeon).", "RPBE single point on a slab in our DFT code, with a search for lower electronic states, 2 runs (80 to 96 atoms): 28 to 56 s each on 16 vCPUs (AMD EPYC).", "searches for saddles and their ends with a learned potential, and not DFT (96 atoms): 40 s on one shared H100.", "rev-vdW-DF2 force constants of an adsorbate by finite differences in our DFT code, 3 runs (96 atoms): 1,364 to 1,790 s each on 16 vCPUs (Intel Xeon)."]}